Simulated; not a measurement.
{"material": "amorphous SiO₂/largely crystalline HfO₂ with an oxide layer of 50% Eu and 50% Zr", "family": "dipole layers between amorphous silica and largely crystalline hafnia", "design": {"dopant": "Zr", "codopant": "Eu", "share": 50}, "added_cations_1e14_per_cm2": {"Eu": 3.63, "Zr": 3.63}, "method": "Learned potentials made this structure. NEP89 quenched the two films, and PET-MAD relaxed them, and then, with every mass set to 25 u, melted the middle of the stack at 5000 K, held it at 3200 K for 4.5 ps, cooled it to 1400 K in 9 ps and then to 100 K, and relaxed it. r²SCAN in VASP at 420 eV (PAW, Γ point, dipole correction) then relaxed it for up to 12 steps, towards 0.12 eV/Å. Atoms tagged 0 stayed where the potentials put them, and those tagged 2 moved as one body. A threshold shift is the vacuum step of a blank, which is the same stack with a layer of HfO₂, less this stack's. The learned potential is poor for open 4f shells, so it melted Y in place of Eu, and only the DFT relaxation tells the two apart. There Eu is trivalent, with its 4f electrons held in the core, so their levels are left out of the gap. Our DFT code has no PAW file of Eu, Gd or Yb with 4f in the core, so VASP calculated these cells. The undoped ones are our DFT code's.", "check_against_measurements": "This method missed its check: for six elements, differences between mean shifts were 0.32 V off, where 0.25 was allowed and predicting no change gives 0.44. That supports a large change's direction, and not its size. The other quantities are unchecked. No measured shift was compared for Eu. No measured shift was compared for Zr.", "limits": "There is no silicon channel, gate metal or fixed charge, and the layer was put at the interface by hand. The potentials have no explicit long-range electrostatics. PET-MAD's energies favour large dipoles more than r²SCAN's do, so it probably exaggerates differences between layers. The slab's free faces can set its gap. The melt's height is fixed by an assumed volume for each oxide, which the added thickness mostly repeats.", "note": "This is one small glass. Its step scatters from glass to glass by 0.6 to 1.2 V, depending on the layer, so only the mean of many is a prediction. A state's shares are of its weight inside VASP's PAW spheres, and another division would give other shares.", "zero_of_the_shifts": "The blank only adds HfO₂ to HfO₂, which should shift nothing, yet its vacuum step lies 0.26 ± 0.05 V from that of the stack with no layer, for an unknown cause. So the zero of these shifts is unsure by about that much, and those from the blank were mostly more negative than the measured ones.", "threshold_shift_of_all_cells_V": {"mean": -0.274, "standard_error": 0.07, "cells": 127, "mean_from_the_stack_with_no_layer": -0.013}, "r2SCAN": {"vacuum_step_hafnia_less_silica_eV": -1.098, "slab_gap_eV": 3.368, "highest_filled_state_shares": {"Si": 0.0, "O": 0.93, "Hf": 0.07, "Zr": 0.0, "Eu": 0.0}, "lowest_empty_state_shares": {"Si": 0.0, "O": 0.23, "Hf": 0.74, "Zr": 0.01, "Eu": 0.02}, "threshold_shift_V": -0.062, "largest_force_left_eV_per_angstrom": 0.095, "dopants": {"Eu": {"effective_coordination_number": 5.29, "oxygen_bond_angstrom": 2.309, "share_of_its_oxygens_on_Si": 0.28, "share_of_its_oxygens_on_Hf": 0.67}, "Zr": {"effective_coordination_number": 5.45, "oxygen_bond_angstrom": 2.098, "share_of_its_oxygens_on_Si": 0.4, "share_of_its_oxygens_on_Hf": 0.6}}, "Si_O_Si_bridges": 41, "oxygens_on_one_Si": 14, "O_O_bonds": 0}, "structure_from_the_learned_potentials": {"cell_angstrom": [10.5, 10.5, 30.0], "elements": "Si Si O O Si O Si O Si Si O O O O O O Si O O Si O O Si O O O O O Si O O O O Si O O Si Si O O Si O Si Si O O Si Si O O O O O O Si O O O O O O O Si O O Si O Si Si O O Si O O O O O O Hf O Hf O O O Hf O O O O O O O Hf O O Hf O O O Hf O Hf Hf Hf Hf O Hf O Hf Hf O Hf O O O O O Hf O O Hf Hf O O Hf Hf O O O O O O O O O Hf Hf O O O Hf O Hf Hf O O O Zr Zr O O O O O O Zr O O O Eu Zr Eu O Eu O Eu", "tags": "0101000011100001110111100100111111100110000111000101011000111001111011102221111221112111112212221111212212212112212121122121211112111222112111121111111111111111111111", "positions_angstrom": [[4.026, 0.804, 6.358], [8.747, 4.684, 10.453], [7.85, 9.579, 5.512], [8.102, 6.114, 10.077], [6.425, 9.243, 6.269], [7.815, 1.216, 8.726], [9.622, 6.257, 6.187], [5.628, 2.714, 9.005], [4.88, 7.778, 11.298], [2.744, 2.506, 10.788], [9.665, 8.32, 14.872], [0.784, 2.546, 5.667], [5.471, 4.987, 5.718], [0.204, 5.222, 5.486], [9.85, 6.064, 7.806], [6.011, 7.577, 10.147], [7.069, 2.328, 9.653], [1.771, 9.899, 9.708], [6.724, 6.075, 7.779], [6.638, 6.282, 9.401], [10.28, 4.599, 10.0], [3.585, 3.83, 10.424], [1.412, 4.966, 16.71], [9.876, 7.841, 5.84], [8.093, 5.905, 5.677], [4.566, 9.367, 11.176], [2.8, 4.302, 5.606], [1.184, 4.244, 7.68], [8.785, 4.585, 13.667], [3.801, 1.38, 11.3], [1.634, 6.103, 9.463], [2.121, 2.011, 9.4], [4.567, 2.197, 16.486], [4.718, 4.02, 9.288], [5.676, 5.113, 9.95], [3.598, 0.368, 7.891], [8.024, 10.09, 8.635], [2.041, 6.527, 10.988], [5.151, 7.401, 12.88], [4.524, 2.376, 6.202], [1.084, 0.961, 5.97], [5.212, 10.276, 5.885], [9.383, 9.387, 6.082], [8.414, 7.716, 13.979], [5.259, 4.441, 18.838], [4.329, 0.053, 13.477], [1.238, 4.073, 6.068], [2.177, 0.593, 8.68], [4.113, 4.438, 7.859], [10.17, 9.983, 11.489], [6.049, 7.687, 5.871], [3.581, 6.956, 10.833], [2.629, 0.649, 5.489], [8.142, 9.389, 10.074], [8.642, 9.415, 11.608], [6.734, 9.429, 7.872], [9.28, 9.691, 7.687], [1.032, 0.646, 7.558], [8.027, 3.61, 9.515], [1.955, 5.54, 12.297], [1.099, 7.823, 11.29], [10.432, 10.447, 5.388], [4.257, 4.004, 6.301], [7.137, 8.505, 14.656], [8.643, 4.396, 12.053], [1.139, 9.424, 11.137], [8.622, 7.978, 12.387], [0.467, 5.274, 8.7], [3.707, 10.435, 11.993], [8.47, 6.09, 14.172], [2.162, 10.018, 12.245], [6.55, 6.152, 6.184], [5.516, 9.906, 23.8], [7.981, 8.487, 22.457], [2.966, 10.03, 23.913], [0.242, 1.363, 21.903], [6.088, 1.666, 14.547], [8.562, 1.717, 16.726], [2.731, 1.536, 19.815], [10.489, 10.057, 23.956], [9.817, 1.483, 23.603], [2.988, 7.9, 14.508], [0.311, 8.34, 21.948], [9.19, 9.701, 18.03], [9.584, 4.82, 23.47], [6.719, 10.223, 17.28], [9.988, 1.452, 19.125], [9.525, 4.699, 19.197], [9.142, 1.233, 14.231], [0.194, 4.658, 21.789], [3.077, 6.687, 23.84], [8.006, 4.635, 22.286], [9.794, 3.227, 20.293], [0.581, 3.146, 23.749], [8.45, 6.513, 23.931], [6.737, 10.091, 22.23], [0.356, 0.081, 16.183], [1.848, 10.125, 20.165], [7.809, 2.432, 20.298], [5.77, 2.828, 19.967], [5.545, 1.431, 21.994], [2.852, 8.328, 19.475], [4.22, 8.369, 23.351], [1.91, 3.142, 22.224], [4.923, 0.456, 17.581], [2.733, 8.396, 21.937], [1.622, 10.093, 22.306], [4.666, 1.194, 19.488], [4.272, 1.183, 23.604], [0.591, 10.426, 18.188], [2.042, 6.59, 20.16], [9.643, 8.162, 23.508], [0.39, 6.572, 23.812], [5.347, 8.547, 21.567], [2.811, 4.934, 21.996], [3.741, 3.491, 13.687], [5.798, 1.873, 24.612], [8.045, 0.857, 18.697], [1.648, 8.649, 17.919], [8.668, 3.092, 24.312], [6.946, 6.461, 22.413], [3.417, 5.077, 19.69], [8.056, 1.003, 22.882], [6.457, 2.129, 18.129], [4.34, 5.07, 23.505], [5.695, 5.866, 17.36], [5.312, 4.598, 15.769], [7.029, 7.289, 17.904], [5.392, 5.055, 21.788], [3.497, 3.147, 23.674], [4.957, 7.122, 15.93], [4.444, 6.834, 19.116], [1.801, 2.086, 14.697], [5.569, 6.899, 23.787], [2.75, 1.278, 22.082], [1.704, 6.597, 22.242], [3.864, 1.709, 14.71], [7.105, 10.053, 20.102], [6.029, 4.426, 24.291], [2.517, 4.914, 17.923], [1.712, 3.858, 13.433], [7.443, 4.767, 17.064], [6.215, 8.248, 19.545], [6.858, 2.94, 23.372], [0.416, 3.686, 16.742], [0.476, 6.339, 16.769], [7.224, 6.878, 20.484], [7.483, 1.705, 13.121], [6.583, 3.054, 16.171], [3.789, 3.22, 20.506], [4.074, 10.182, 15.909], [1.574, 2.738, 11.839], [2.169, 5.096, 15.243], [4.452, 9.281, 18.759], [2.272, 1.109, 17.987], [10.395, 2.097, 15.576], [1.381, 3.03, 20.192], [6.932, 2.069, 11.235], [7.694, 10.335, 12.512], [8.469, 10.043, 15.852], [4.831, 8.724, 14.704], [1.232, 8.21, 15.692], [10.235, 3.945, 14.09], [4.1, 5.721, 14.313], [7.694, 3.587, 14.319], [8.958, 6.076, 17.803]]}, "structure_after_r2SCAN": {"cell_angstrom": [10.5, 10.5, 30.0], "elements": "Si Si O O Si O Si O Si Si O O O O O O Si O O Si O O Si O O O O O Si O O O O Si O O Si Si O O Si O Si Si O O Si Si O O O O O O Si O O O O O O O Si O O Si O Si Si O O Si O O O O O O Hf O Hf O O O Hf O O O O O O O Hf O O Hf O O O Hf O Hf Hf Hf Hf O Hf O Hf Hf O Hf O O O O O Hf O O Hf Hf O O Hf Hf O O O O O O O O O Hf Hf O O O Hf O Hf Hf O O O Zr Zr O O O O O O Zr O O O Eu Zr Eu O Eu O Eu", "tags": "0101000011100001110111100100111111100110000111000101011000111001111011102221111221112111112212221111212212212112212121122121211112111222112111121111111111111111111111", "positions_angstrom": [[4.026, 0.804, 6.358], [8.778, 4.653, 10.442], [7.85, 9.579, 5.512], [8.117, 6.088, 10.118], [6.425, 9.243, 6.269], [7.815, 1.216, 8.726], [9.622, 6.257, 6.187], [5.628, 2.714, 9.005], [4.971, 7.926, 11.164], [2.725, 2.566, 10.745], [9.833, 8.46, 14.798], [0.784, 2.546, 5.667], [5.471, 4.987, 5.718], [0.204, 5.222, 5.486], [9.85, 6.064, 7.806], [6.081, 7.637, 10.023], [7.071, 2.324, 9.64], [1.858, 9.857, 9.671], [6.724, 6.075, 7.779], [6.674, 6.281, 9.391], [10.307, 4.567, 9.989], [3.54, 3.893, 10.344], [1.694, 5.205, 16.622], [9.876, 7.841, 5.84], [8.093, 5.905, 5.677], [4.666, 9.513, 11.024], [2.8, 4.302, 5.606], [1.184, 4.244, 7.68], [9.024, 4.703, 13.624], [3.859, 1.494, 11.19], [1.612, 6.154, 9.459], [2.035, 1.999, 9.418], [4.822, 2.465, 16.366], [4.736, 4.037, 9.279], [5.688, 5.134, 9.962], [3.598, 0.368, 7.891], [8.024, 10.09, 8.635], [2.137, 6.61, 10.938], [5.347, 7.605, 12.725], [4.524, 2.376, 6.202], [1.084, 0.961, 5.97], [5.212, 10.276, 5.885], [9.383, 9.387, 6.082], [8.597, 7.84, 13.909], [5.536, 4.753, 18.713], [4.54, 0.236, 13.344], [1.238, 4.073, 6.068], [2.177, 0.593, 8.68], [4.113, 4.438, 7.859], [10.303, 10.089, 11.417], [6.049, 7.687, 5.871], [3.656, 7.102, 10.733], [2.629, 0.649, 5.489], [8.166, 9.486, 10.112], [8.775, 9.559, 11.601], [6.734, 9.429, 7.872], [9.28, 9.691, 7.687], [1.032, 0.646, 7.558], [8.034, 3.607, 9.497], [2.154, 5.622, 12.239], [1.195, 7.881, 11.341], [10.432, 10.447, 5.388], [4.257, 4.004, 6.301], [7.3, 8.596, 14.572], [8.727, 4.301, 12.047], [1.26, 9.474, 11.131], [8.764, 8.1, 12.316], [0.467, 5.274, 8.7], [3.84, 10.564, 11.901], [8.697, 6.218, 14.043], [2.303, 10.119, 12.196], [6.55, 6.152, 6.184], [5.799, 10.307, 23.598], [8.264, 8.888, 22.256], [3.249, 10.431, 23.711], [0.531, 1.759, 21.714], [6.392, 1.787, 14.526], [8.839, 1.982, 16.649], [2.936, 1.931, 19.601], [10.772, 10.458, 23.754], [10.1, 1.884, 23.402], [3.24, 8.146, 14.331], [0.601, 8.737, 21.757], [9.454, 9.975, 17.97], [9.868, 5.222, 23.269], [6.991, 10.472, 17.226], [10.276, 1.752, 19.013], [9.796, 4.976, 19.021], [9.434, 1.504, 14.136], [0.473, 5.054, 21.608], [3.36, 7.088, 23.639], [8.289, 5.036, 22.085], [10.06, 3.541, 20.136], [0.864, 3.547, 23.548], [8.733, 6.914, 23.729], [7.02, 10.492, 22.028], [0.577, 0.268, 16.081], [2.124, 10.499, 19.991], [8.079, 2.77, 20.134], [6.013, 3.117, 19.811], [5.828, 1.832, 21.793], [3.158, 8.674, 19.361], [4.504, 8.77, 23.15], [2.194, 3.543, 22.022], [5.216, 0.745, 17.455], [3.016, 8.797, 21.736], [1.905, 10.494, 22.105], [4.844, 1.543, 19.297], [4.556, 1.584, 23.402], [0.854, 10.676, 18.09], [2.331, 6.952, 19.996], [9.926, 8.563, 23.306], [0.673, 6.974, 23.61], [5.634, 8.917, 21.385], [3.094, 5.336, 21.795], [3.996, 3.62, 13.574], [6.081, 2.274, 24.41], [8.354, 1.171, 18.574], [1.945, 8.95, 17.822], [8.951, 3.494, 24.11], [7.23, 6.862, 22.212], [3.723, 5.431, 19.575], [8.339, 1.404, 22.68], [6.719, 2.381, 18.019], [4.623, 5.471, 23.304], [5.94, 6.161, 17.227], [5.583, 4.859, 15.666], [7.209, 7.649, 17.701], [5.661, 5.484, 21.592], [3.78, 3.548, 23.473], [5.113, 7.358, 15.832], [4.74, 7.181, 19.005], [2.096, 2.25, 14.665], [5.852, 7.3, 23.586], [3.034, 1.679, 21.881], [1.987, 6.998, 22.041], [4.133, 1.876, 14.624], [7.354, 10.424, 19.957], [6.312, 4.827, 24.09], [2.838, 5.216, 17.805], [1.966, 3.985, 13.412], [7.693, 5.09, 16.982], [6.499, 8.616, 19.34], [7.141, 3.341, 23.171], [0.746, 3.892, 16.664], [0.768, 6.58, 16.672], [7.573, 7.286, 20.278], [7.73, 1.939, 13.062], [6.842, 3.343, 16.113], [4.053, 3.569, 20.357], [4.355, 10.436, 15.801], [1.641, 2.828, 11.875], [2.416, 5.286, 15.134], [4.728, 9.618, 18.619], [2.411, 1.468, 17.808], [10.679, 2.302, 15.53], [1.648, 3.434, 20.022], [6.954, 2.059, 11.219], [7.961, 10.504, 12.612], [8.667, 10.29, 15.684], [5.072, 8.939, 14.58], [1.482, 8.479, 15.565], [10.491, 4.14, 14.036], [4.343, 5.924, 14.138], [7.937, 3.762, 14.347], [9.204, 6.507, 17.744]]}, "run_times": ["melt and quench of 2 cells with the learned potential PET-MAD, 64 runs (166 atoms): 3,130 to 5,239 s each on 4 vCPUs (AMD EPYC, Intel Xeon).", "r²SCAN relaxation in VASP, 128 runs (166 atoms): 823 to 12,157 s each on 16 vCPUs (AMD EPYC, Intel Xeon).", "HSE06 single point in VASP, 4 runs (166 atoms): 1,653 to 2,322 s each on 16 vCPUs (AMD EPYC, Intel Xeon)."]}